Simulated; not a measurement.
{"formula": "GaPSe4", "space_group": "P222", "property": "orbital make-up of the electronic states", "method": {"name": "r²SCAN+rVV10, with Löwdin's projections of the states", "program": "our DFT code", "known_error": "In our tests on 61 crystals, our DFT code and VASP agreed within 0.05 eV on a centre and 1 point on a share nine times in ten, but another choice of orbitals often changes a share by 10 to 60% of itself, and typically moves a centre by 0.1 eV, or by 0.3 for an early metal's d and 0.7 for a metal's p."}, "notes": ["Our DFT code projects the states on free atoms' orbitals, made orthogonal by Löwdin's method, and our own script averages over energy, so counts and shares are approximate.", "A shell's centre is the mean energy of the middle 80% of its filled states, over all its element's atoms, and its marks are the means around their 10% and 90% points. Its count includes its share of the bonds, so a formally empty shell has one too.", "Energies are from the valence-band top, and states are counted down to −17 eV. A shell may have gaps between its marks, so its centre is a mean and needn't be a level. Weight in a distant band can pull a mark far out, and the centre too.", "The shares of the highest filled and the lowest empty state are means over any states that are degenerate with them. Those within 0.3 eV can differ, since a flatter band nearby can outweigh that state.", "The rest of the states lies in shells that aren't named, such as most elements' outer s, or in no orbital, as between the atoms.", "These states are calculated without spin–orbit coupling, which would split Se 4p.", "The remaining notes are on the crystal's structure and ground state.", "The gap in r²SCAN+rVV10 is typically 20 to 30% too narrow, by our tests."], "values": {"filled_shells": {"Ga 4s": {"electrons_per_atom": 1.0, "centre_eV": -7.0, "lower_mark_eV": -14.1, "upper_mark_eV": -4.3}, "Ga 4p": {"electrons_per_atom": 1.7, "centre_eV": null, "lower_mark_eV": null, "upper_mark_eV": -1.5}, "P 3p": {"electrons_per_atom": 2.9, "centre_eV": null, "lower_mark_eV": null, "upper_mark_eV": -3.8}, "Se 4p": {"electrons_per_atom": 4.3, "centre_eV": -2.39, "lower_mark_eV": -5.9, "upper_mark_eV": -0.5}}, "shares_within_0.3_eV_of_the_valence_band_top_percent": {"Se 4p": 95, "Ga 4p": 1, "P 3p": 1, "Ga 4s": 1, "the rest": 2}, "shares_within_0.3_eV_of_the_conduction_band_bottom_percent": {"Se 4p": 62, "Ga 4p": 3, "Ga 4s": 3, "P 3p": 2, "the rest": 30}, "shares_of_the_highest_filled_state_percent": {"Se 4p": 97, "Ga 4p": 1, "the rest": 1}, "shares_of_the_lowest_empty_state_percent": {"Se 4p": 62, "Ga 4s": 6, "the rest": 31}}, "structure": {"cell": {"a": 6.074, "b": 6.089, "c": 9.105}, "sites": [["Ga", "1a", 0, 0, 0], ["Ga", "1g", 0, 0.5, 0.5], ["P", "1b", 0.5, 0, 0], ["P", "1d", 0, 0, 0.5], ["Se", "4u", 0.2124, 0.2295, 0.3708], ["Se", "4u", 0.2723, 0.2181, 0.875]], "relaxed_in": "r²SCAN+rVV10", "starting_structure": "a calculated one from the Open Quantum Materials Database"}, "ground_state": {"method": "r²SCAN+rVV10", "program": "our DFT code", "energy_above_hull_meV_per_atom": 45, "magnetic_order": "none"}, "notes_on_the_results": {"notes": ["Part of Ga 4p lies far down, among the s bands, which pull its lower mark down to −14.2 eV, and can pull its centre too, which comes out at −5.77 eV, so neither is given as a value.", "Part of P 3p lies far down, among the s bands, which pull its lower mark down to −13.1 eV, and can pull its centre too, which comes out at −6.39 eV, so neither is given as a value.", "The remaining notes are on the crystal's structure and ground state.", "The crystal lies 45 meV per atom above another structure of this formula, one built by analogy with a form of GaPS₄, in space group P2_1/c."]}, "run_times": {"this_property": ["Our DFT code, r²SCAN+rVV10 single point with density of states (12 atoms, 48 k-points, 486-point k-mesh for the density of states): 40 s on 16 vCPUs (Intel Xeon)."]}}